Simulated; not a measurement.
{"formula": "HfF4", "space_group": "I4_1/amd", "property": "refractive index and optical absorption", "method": {"name": "r²SCAN by independent particles, moved to HSE06's gap, without excitons, local fields, phonons or spin–orbit coupling", "program": "dft", "known_error": "In our tests on 54 crystals with direct gaps over 1.2 eV, it missed the refractive index measured below the gap by 3% on average, while Abbe numbers were about a quarter too high, and absorption near the edge was often only half the measured."}, "notes": ["The onsets rest on HSE06's gap, which is too narrow in such halides, and leave out excitons, which lower a real edge and so take back part of that error. In our tests on five, that gap lay from 1.5 eV under the measured edge of absorption to 0.3 above it.", "The remaining notes are on the crystal's structure and ground state.", "The gap of a halide in r²SCAN is typically 25 to 35% too narrow, by our tests."], "values": {"refractive_index_at_long_wavelengths": 1.59, "electronic_permittivity": 2.53, "refractive_index_at_589_nm": 1.6, "refractive_index_at_589_nm_by_polarisation": {"across c": 1.61, "along c": 1.58}, "birefringence_at_long_wavelengths": 0.033, "birefringence_at_589_nm": 0.034, "abbe_number": 92, "onset_of_direct_absorption_at_1_per_μm_eV": 9.29, "onset_above_band_gap_eV": 0.23, "onset_of_direct_absorption_at_10_per_μm_eV": 9.87, "direct_absorption_at_589_nm_per_μm": 0, "efficiency_of_an_ideal_solar_cell_0.5_μm_thick_by_direct_absorption_percent": 0.0}, "measured": ["Measured on HfF4 (C2/c): size of the birefringence 0.04 (at 589 nm)."], "structure": {"origin_choice": 2, "cell": {"a": 6.492, "c": 5.646}, "sites": [["Hf", "4a", 0, 0.75, 0.125], ["F", "16h", 0, 0.0607, 0.1916]], "relaxed_in": "r²SCAN", "starting_structure": "a calculated one from the Open Quantum Materials Database"}, "ground_state": {"method": "r²SCAN", "program": "dft", "energy_above_hull_meV_per_atom": 49, "magnetic_order": "none"}, "notes_on_the_results": {"notes": ["Every transition is moved up by 1.62 eV, which makes the least direct gap 9.07 eV, as in HSE06. That is also its band gap, to within 0.02 eV.", "The transition across r²SCAN's least direct gap, at Γ, is forbidden or nearly so: its Kane energy 2|p|²/m is under 0.01 eV. The first transition at that point whose mean Kane energy is 1 eV or more lies 1.01 eV higher.", "Some polarisation reaches 1 per μm at 9.27 eV, and at 9.42 eV all of them do, a spread of 0.14 eV. By axis, it is first reached at 9.27 eV across c and 9.42 eV along c. In between, the strongest absorption falls back to 1.6 per μm, at 9.41 eV.", "Up to 16 eV, the mean ε₂, smoothed by 0.1 eV, has peaks of 2.6 at 10.2 eV, 4.4 at 12.0 eV and 4.3 at 13.4 eV.", "The remaining notes are on the crystal's structure and ground state.", "The crystal's relaxation began in space group I-42d with 10 atoms in the primitive cell, and ended within 0.03 Å of the higher symmetry of space group I4_1/amd.", "The crystal lies 49 meV per atom above another structure of this formula, one built by analogy with a form of ZrF₄, in space group P4_2/m.", "Another structure of this formula, a measured one (COD 1539700) in space group C2/c, lies 43 meV per atom below the crystal."]}, "run_times": {"this_property": ["HSE06 single point with band energies (10 atoms, 45 k-points, bands at 5 k-points): 11 s on 16 vCPUs (AMD EPYC).", "r²SCAN single point with independent-particle optics (10 atoms, 144 k-points, 72-point k-mesh for the optics, 96 bands, k·p interpolation between the k-points): 36 s on 4 vCPUs (AMD EPYC).", "r²SCAN single point with independent-particle optics (10 atoms, 144 k-points, 1 k-point for the optics, 32 empty bands): 10 s on 4 vCPUs (AMD EPYC).", "Together these used 6.0 vCPU-minutes."]}}